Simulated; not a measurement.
{"formula": "YbPdPb", "space_group": "P-62m", "property": "surface energy and work function", "of": {"face": "(1 1 -2 1)", "terminations": ["half a plane of Pd, with Pb at 0.12 Å beneath it as cut", "half a plane of Pd, with 2 Pd at 1.37 Å beneath it as cut"]}, "method": {"name": "r²SCAN on a slab", "program": "dft", "known_error": "In our r²SCAN tests, work functions were 0.2 eV too low on average and up to 0.7 (37 faces of 16 crystals), and five elements' mean surface energies within 21% of measurement; compounds' are untested."}, "notes": ["The surface stress is rough: in our test on one face of a metal, it went from 0.8 to 1.9 N/m with the mesh and the thickness.", "The cut leaves half of one plane on each side, and a face that ends in a whole plane can have very different values.", "The slab's two sides differ, so its energy and stress are their means, and any pair of numbers is in the order of the terminations.", "The slab is bare and stoichiometric. A learned potential (PET-OMat) chose its cut and starting positions, from which r²SCAN relaxed it, with its middle held. A reconstruction may have been missed, and no other thickness was tried.", "The values leave out spin–orbit coupling.", "The remaining notes are on the crystal's structure and ground state.", "r²SCAN binds trivalent Yb too weakly, by about 0.6 eV for each Yb atom beyond its usual error, and divalent YbCl₂ by 0.4, in our tests against measurement. It also puts Yb's filled 4f levels too high, which narrows the gap of a compound of divalent Yb or closes it."], "caution": "The crystal's structure or ground state is in some doubt; see the notes after the results.", "values": {"mean_surface_energy_J_per_m2": 0.88, "work_function_eV": [3.87, 3.62], "mean_tensile_surface_stress_averaged_over_directions_N_per_m": 1.0, "outer_atoms_move_out_from_slab_middle_A": [{"Pd": -0.31}, {"Pd": -0.24}]}, "structure": {"cell": {"a": 7.887, "c": 3.788}, "sites": [["Yb", "3f", 0.3979, 0, 0], ["Pd", "1a", 0, 0, 0], ["Pd", "2d", "1/3", "2/3", 0.5], ["Pb", "3g", 0.7282, 0, 0.5]], "relaxed_in": "r²SCAN", "starting_structure": "a calculated one from the Materials Project", "slab": {"atoms": 72, "thickness_A": 10.9, "surface_cell": {"a": 8.75, "b": 17.5, "gamma": 77.4}}}, "ground_state": {"method": "r²SCAN", "program": "dft", "energy_above_hull_meV_per_atom": 0, "magnetic_order": "none"}, "notes_on_the_results": {"notes": ["The cut breaks 12.0 Yb–Pb (3.22 to 3.36 Å), 10.0 Yb–Pd (3.07 to 3.14 Å) and 8.0 Pd–Pb (2.86 to 2.90 Å) bonds per nm², for the two new faces together.", "Another cut of this face gives 0.82 J/m², as the mean of its two sides.", "The remaining notes are on the crystal's structure and ground state.", "Learned potentials relaxed some other structures of this formula and put them higher, and DFT didn't calculate them, so one may still be lower.", "Spin–orbit coupling takes the ground state's density of states at the Fermi level from 1.00 to 2.64 per eV per atom. So large a change may come from a sharp peak, and is then unreliable."]}, "run_times": {"this_property": ["The learned potential PET-OMat, first guess at the structure, which DFT may not use (9 atoms): 13 s on 4 vCPUs (AMD EPYC).", "The learned potential PET-OMat, screening and relaxations of candidate slabs, 3 runs (at most 112 atoms): from 41 s (1 face) to 3.4 min (10 faces) on 16 vCPUs, summing to 5.2 min.", "r²SCAN relaxation in a fixed cell, 6 runs (cell with vacuum): from 36 s (18 atoms, 50 k-points, 5 steps) to 8.2 min (72 atoms, 15 k-points, 7 steps) on 16 vCPUs, summing to 14 min.", "r²SCAN single point, 8 runs: from 37 s (18 atoms, 105 k-points, cell with vacuum) to 6.3 min (72 atoms, 28 k-points, cell with vacuum) on 16 vCPUs (AMD EPYC), summing to 16 min.", "r²SCAN single point, 3 runs (9 atoms): from 2.1 min (1,020 k-points) to 2.5 min (1,176 k-points) on 4 vCPUs (AMD EPYC), summing to 6.7 min.", "Together these used 9.7 vCPU-hours.", "These runs were for 6 cuts of its faces together."]}}